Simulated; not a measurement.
{"formula": "Sr2TlN", "space_group": "Cmcm", "property": "Bader charges", "method": {"name": "r²SCAN+rVV10, with Bader's analysis of the density", "program": "our DFT code", "known_error": "In our tests on over 100 crystals, our DFT code's and VASP's mean charges of an element differed by 0.01 e in the median, and by about 0.3 e at most, in perchlorates, where our DFT code's match a calculation with all the electrons."}, "notes": ["A Bader charge is not an oxidation state: in a salt it's usually smaller, and in an alloy it also counts how the atoms share the space.", "Our own script averages the atoms' charges, and gives any maximum of the density on a bond between two like atoms of a non-metal or metalloid to those atoms.", "Electrons between the atoms, as in an electride, count as an atom's unless the density has a maximum there.", "The values leave out spin–orbit coupling."], "values": {"mean_charges_e": {"Sr": 1.34, "Tl": -0.74, "N": -1.94}, "mean_basin_volumes_Å3": {"Sr": 20.5, "Tl": 40.6, "N": 21.1}}, "structure": {"cell": {"a": 3.689, "b": 20.952, "c": 5.314}, "sites": [["Sr", "4c", 0, 0.1155, 0.25], ["Sr", "4c", 0, 0.283, 0.25], ["Tl", "4c", 0, 0.4604, 0.25], ["N", "4c", 0, 0.6977, 0.25]], "relaxed_in": "r²SCAN+rVV10", "starting_structure": "a calculated one from the Alexandria database"}, "ground_state": {"method": "r²SCAN+rVV10", "program": "our DFT code", "energy_above_hull_meV_per_atom": 0, "magnetic_order": "none"}, "notes_on_the_results": {"notes": ["The remaining notes are on the crystal's structure and ground state.", "Spin–orbit coupling takes the ground state's density of states at the Fermi level from 0.40 to 0.29 per eV per atom."]}, "run_times": {"this_property": ["Our DFT code, r²SCAN+rVV10 single point with Bader charges (8 atoms, 450 k-points): 11 s on 16 vCPUs (Intel Xeon)."]}}